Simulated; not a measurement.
{"formula": "Fe4Ga", "space_group": "I4/m", "property": "surface energy and work function", "of": {"face": "(1 0 1)", "terminations": ["Fe, with Ga at 0.65 Å beneath it as cut", "Fe, with Fe at 0.63 Å, Fe at 1.27 Å and Ga at 1.92 Å beneath it as cut"]}, "method": {"name": "r²SCAN on a slab", "program": "dft", "known_error": "In our r²SCAN tests on four faces of Fe and Ni, work functions were 0.25 to 1.0 eV too low, and Fe's mean surface energy matched measurement; other magnets' are untested."}, "notes": ["The slab was started in the crystal's magnetic order, and no other was tried at the face.", "The surface stress is rough: in our test on one face of a metal, it went from 0.8 to 1.9 N/m with the mesh and the thickness.", "The moments are sizes, for each element's outermost atoms, however deep those lie. Each is within a sphere whose radius is about 0.4 of its atom's shortest bond, so a change in that bond at the face changes the value by that alone.", "The cut breaks 42.1 Fe–Fe (2.48 to 2.64 Å) and 26.3 Fe–Ga (2.50 to 2.63 Å) bonds per nm², for the two new faces together.", "The slab's two sides differ, so its energy and stress are their means, and any pair of numbers is in the order of the terminations.", "The slab is bare and stoichiometric. A learned potential (PET-OMat) chose its cut and starting positions, from which r²SCAN relaxed it, with its middle held. A reconstruction may have been missed, and no other thickness was tried.", "The remaining notes are on the crystal's structure and ground state.", "r²SCAN puts the magnetic metals Cr, Fe and Co too low in energy beside many of their compounds, so one that has been made can seem unstable, most of all where that element is among its competing phases.", "r²SCAN can give a metal moments that are too large, or that the real one lacks, and can choose the wrong order."], "caution": "The crystal's structure or ground state is in some doubt; see the notes after the results.", "structure": {"cell": {"a": 5.58, "c": 3.917}, "sites": [["Fe", "8h", 0.2018, 0.4008, 0], ["Ga", "2a", 0, 0, 0]], "relaxed_in": "r²SCAN", "starting_structure": "a calculated one from the Alexandria database", "slab": {"atoms": 20, "thickness_A": 12.8, "surface_cell": {"a": 4.4, "b": 4.4, "gamma": 78.6}}}, "values": {"mean_surface_energy_J_per_m2": 2.24, "work_function_eV": [3.98, 3.95], "mean_tensile_surface_stress_averaged_over_directions_N_per_m": 1.4, "outer_atoms_move_out_from_slab_middle_A": [{"Fe": -0.23}, {"Fe": -0.14}], "moment_within_spheres_of_topmost_atoms_μB": [{"Fe": 2.98}, {"Fe": 3.07}], "their_moment_within_spheres_in_the_crystal_μB": [{"Fe": 2.74}, {"Fe": 2.74}]}, "ground_state": {"method": "r²SCAN", "program": "dft", "energy_above_hull_meV_per_atom": 69, "magnetic_order": "ferromagnetic"}, "notes_on_the_results": {"notes": ["Another cut of this face gives 2.3 J/m², as the mean of its two sides.", "The remaining notes are on the crystal's structure and ground state.", "Learned potentials relaxed some other structures of this formula and put them higher, and DFT didn't calculate them, so one may still be lower."]}, "run_times": {"this_property": ["The learned potential PET-OMat, first guess at the structure, which DFT may not use (5 atoms): 13 s on 4 vCPUs (AMD EPYC).", "The learned potential PET-OMat, screening and relaxations of candidate slabs, 3 runs (at most 96 atoms): from 37 s (1 face) to 2.9 min (15 faces) on 16 vCPUs (AMD EPYC), summing to 4.3 min.", "r²SCAN relaxation in a fixed cell, 5 runs (spin-polarised, cell with vacuum): from 85 s (15 atoms, 100 k-points, 10 steps) to 4.2 min (40 atoms, 42 k-points, 6 steps) on 16 vCPUs (AMD EPYC), summing to 13 min.", "r²SCAN single point, 10 runs (spin-polarised): from 28 s (5 atoms, 3,549 k-points) to 3.9 min (40 atoms, 80 k-points, cell with vacuum) on 16 vCPUs (AMD EPYC), summing to 15 min.", "Together these used 8.8 vCPU-hours.", "These runs were for 5 cuts of its faces together."]}}